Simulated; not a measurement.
{"formula": "AlPS4", "space_group": "P222", "property": "lattice thermal conductivity", "of": {"temperature_K": 300}, "method": {"name": "the phonons' Boltzmann equation by relaxation times, with three-phonon and isotope scattering, and wave-like tunnelling between branches, on forces from r²SCAN+rVV10", "program": "The DFT code and phono3py 4.13, with our own scripts for the force constants", "known_error": "In our tests near 300 K, some in PBEsol, crystals that were too anharmonic for this method or had imaginary modes came out at 0.3 to 4 times the measured value."}, "notes": ["An element's sites are numbered in the order in which the structure lists them.", "Wavevectors q are in the reciprocal axes of the conventional cell.", "The remaining notes are on the crystal's structure and ground state.", "A real form can lie above another if it is made at high pressure or temperature. DFT can also misrank two forms, as r²SCAN puts rutile above anatase, and hcp Co above bcc.", "The gap in r²SCAN+rVV10 is typically 20 to 30% too narrow, by our tests."], "caution": "Some of these results are doubtful; see the notes after them.", "structure": {"cell": {"a": 5.639, "b": 5.643, "c": 9.51}, "sites": [["Al", "1a", 0, 0, 0], ["Al", "1f", 0.5, 0, 0.5], ["P", "1b", 0.5, 0, 0], ["P", "1h", 0.5, 0.5, 0.5], ["S", "4u", 0.275, 0.2076, 0.8816], ["S", "4u", 0.2889, 0.2761, 0.3838]], "relaxed_in": "r²SCAN+rVV10", "starting_structure": "a measured one from the Crystallography Open Database"}, "values": {"conductivity_W_per_m_K": null}, "ground_state": {"method": "r²SCAN+rVV10", "program": "dft", "energy_above_hull_meV_per_atom": 23, "magnetic_order": "none"}, "notes_on_the_results": {"notes": ["The conductivity isn't settled, since the fitted force constants give imaginary phonons, among them one of 7i cm⁻¹ at q = (0, 1/2, 0) (in the Brillouin zone of P222), with 76% of its kinetic energy on S (66% on S1), 13% on P (11% on P1) and 11% on Al (10% on Al1), which may be the fit's error or a real instability.", "With the imaginary modes simply left out, phono3py gives 3.9 W/(m K) at 300 K, as a mean over directions, with principal values from 0.51 to 6.1. That is by relaxation times and tunnelling, and without four-phonon scattering. It may be far off, and counts as no value. In our test in DFT, five real crystals with modes of up to 110i cm⁻¹ came out at 0.3 to 1.9 times their measured conductivities.", "Its harmonic spectrum, by frozen waves, leaves it unsettled whether any mode is imaginary. The lowest came out at 10i cm⁻¹ at q = (0, 1/2, 0).", "The remaining notes are on the crystal's structure and ground state.", "Its volume ends 5% larger than in the measured structure from which it began, which is beyond the usual error.", "The crystal lies 23 meV per atom above another structure of this formula, one built by analogy with a form of GaPS₄, in space group P2_1/c."]}, "run_times": {"this_property": ["Drawing of randomly displaced supercells: 1 s on 4 vCPUs (AMD EPYC).", "r²SCAN+rVV10 single point, 122 runs: from 6 s (36 atoms, 6 k-points) to 23 s (60 atoms, 12 k-points) on 16 vCPUs (AMD EPYC), summing to 21 min.", "r²SCAN DFPT permittivity and Born charges with their ground state (12 atoms, 36 k-points, further k-points of its own for the field's response): 18 s on 16 vCPUs (AMD EPYC).", "phono3py, harmonic phonons, after a fit of force constants to given forces (12 atoms, 847 q-points): 70 s on 16 vCPUs (AMD EPYC).", "phono3py, phonon Boltzmann transport by relaxation times with three-phonon scattering, after a fit of force constants to given forces (12 atoms, 847 q-points): 3.8 min on 16 vCPUs (AMD EPYC).", "Together these used 7.0 vCPU-hours."]}}